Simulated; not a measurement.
{"formula": "Gd3Ru2Ge3", "space_group": "Cmcm", "property": "magnetic moments under pressure", "method": {"name": "r²SCAN, from cells of slightly less and more volume with the shape and atoms relaxed, at 0 K", "program": "dft", "known_error": "In our tests of r²SCAN on three strongly magnetic metals, the net moment's fall with pressure was within 12% of the measured one in two of them, but three times too small in YFe₂, and in 29 crystals whose d ln m/d ln V was 1 or more, another meta-GGA found no magnetic order in half, and typically differed by a factor of two in the rest."}, "notes": ["The remaining notes are on the crystal's structure and ground state.", "r²SCAN can choose the wrong magnetic order in a metal."], "caution": "The crystal's structure or ground state is in some doubt; see the notes after the results.", "values": {"log_moment_slope_with_log_volume": -0.02, "hydrostatic_bulk_modulus_GPa": 100}, "structure": {"cell": {"a": 4.257, "b": 10.973, "c": 14.056}, "sites": [["Gd", "4c", 0, 0.1414, 0.25], ["Gd", "8f", 0, 0.4205, 0.1136], ["Ru", "8f", 0, 0.2848, 0.5811], ["Ge", "4c", 0, 0.8294, 0.25], ["Ge", "8f", 0, 0.1193, 0.0404]], "relaxed_in": "r²SCAN", "starting_structure": "a calculated one from the Open Quantum Materials Database"}, "ground_state": {"method": "r²SCAN", "program": "dft", "energy_above_hull_meV_per_atom": 14, "magnetic_order": "antiferromagnetic", "kind_of_order_is_decided_in_this_method": false}, "notes_on_the_results": {"notes": ["With 2% less and more volume (steps of 0.02 in ln V), and the shape and atoms relaxed, in the same magnetic order, the pressure changes by +2.11 and −1.90 GPa, which is a bulk modulus of 100 GPa. Each 1% of volume changes a by 0.27%, b by 0.42% and c by 0.31%.", "The integral of the spin density's size, which is 2.82 μB per atom, changes by +0.02% when squeezed and by −0.04% when stretched, so d ln m/d ln V is −0.02.", "The remaining notes are on the crystal's structure and ground state.", "The magnetic order is undecided, since the lowest states are too close to rank with confidence."]}, "run_times": {"this_property": ["r²SCAN relaxation in a fixed cell, 8 runs (32 atoms, 144 k-points, spin-polarised): from 3.1 min to 6.4 min (both of those: 4 steps) on 16 vCPUs (Intel Xeon), summing to 36 min."]}}